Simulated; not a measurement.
{"material": "amorphous In₆₂Ga₂₂Zn₁₆ oxide", "family": "amorphous oxide semiconductors", "design": {"base": "In", "second": "Ga", "second_percent": 22, "third": "Zn", "third_percent": 16, "fourth": null, "fourth_percent": 0}, "nominal_atomic_percent": {"Ga": 9.09, "In": 25.62, "O": 58.68, "Zn": 6.61}, "method": "The learned potential PET-MAD-S 1.6 cooled 6 melts of about 99 atoms (starting temperature 3200 to 3800 K) at 70 to 85 K/ps, with its pressure corrected to DFT's, to 45% of their starting temperature, and then to 300 K in a few ps. r²SCAN+rVV10 then relaxed each glass's atoms and volume at 0 K. Springs kept the hot anions from pairing. So fast a quench leaves more disorder than a real glass has, and the composition may really crystallise or unmix. VASP then calculated the cells in r²SCAN+rVV10 at one k-point, without spin. A cell counts as relaxed if no force is over 0.15 eV/Å. A learned potential proposes how the ions follow a strain or a field, and directions in which it slides are pinned. That can leave one cell's modulus a fifth too high. The moduli are Voigt's averages, an upper bound. Neighbours are counted within 1.32 times the cation's usual distance to its three nearest anions, and their means are over the cations. The mean bond length averages each kind of bond's median. The formation energy is from the elements' crystals and molecules, whose runs had their own cutoff and k-meshes, with no correction. The electrons' responses are plain r²SCAN's. ε∞ is from our DFT code, by perturbation theory on a 3×3×3 mesh, with the cells as VASP had relaxed them. The ions' part of κ is VASP's, with Born charges from a finite field at one k-point. The spectrum is VASP's, of independent electrons on a 3×3×3 mesh, with the empty bands raised by HSE06's shift. Tauc's line is fitted where α is 30,000 to 200,000 per cm, and no gap is given where it ends well below the cells' lowest transitions. The index is at 633 nm, from our DFT code's ε∞, with that spectrum's dispersion.", "check_against_measurements": {"summary": "Against measurements on dense films and bulk glasses of oxides and oxynitrides, this method's mean error, and its root-mean-square error in a change, were: density 1% low and 5% (45 cases); Young's modulus 18% low and 21% (29 cases); index 1% high and 3% (34 cases); dielectric constant κ 3% low and 37% (76 cases); Tauc gap 13% low and 23% (31 cases, and 1 with no value). Over amorphous materials of all sorts, they were 1% high and 2% for 50 bond lengths, and 1% high and 13% for 53 coordination numbers. No formation energy or thermal conductivity was compared. Those cases had ε∞ from VASP's finite field at one k-point, so the index and κ with our DFT code's ε∞ haven't been compared with measurements.", "properties": {"density": {"bar": "met", "least_change_taken_as_resolved": "12%"}, "Young's modulus": {"bar": "missed, with an error in a change of 21% (23% among films), against a bar of 11% and 64% for predicting no change", "least_change_taken_as_resolved": "26%"}, "refractive index": {"bar": "missed, with an error in a change of 4.1% among films, against a bar of 3.5% and 19% for predicting no change", "least_change_taken_as_resolved": "7%"}, "dielectric constant κ": {"bar": "missed, with an error in a change of 37% (45% among films), against a bar of 15% and 90% for predicting no change", "least_change_taken_as_resolved": "57%"}, "mean bond length": {"bar": "missed, with an error in a change of 2.7% among films, against a bar of 2% and 22% for predicting no change", "least_change_taken_as_resolved": "4%"}, "mean coordination number": {"bar": "missed, with an error in a change of 13% (15% among films), against a bar of 10% and 69% for predicting no change", "least_change_taken_as_resolved": "17%"}}}, "density_g_per_cm3": {"mean": 6.354, "standard_error": 0.066, "cells": 6}, "youngs_modulus_gpa": {"mean": 103.529, "standard_error": 5.225, "cells": 6}, "refractive_index": {"mean": 2.13, "standard_error": 0.005, "cells": 4}, "static_dielectric_constant": {"mean": 14.759, "standard_error": 0.572, "cells": 4}, "mean_coordination": {"mean": 5.139, "standard_error": 0.065, "cells": 6}, "mean_bond_length_angstrom": {"mean": 2.084, "standard_error": 0.004, "cells": 6}, "formation_energy_ev_per_atom": {"mean": -1.797, "standard_error": 0.007, "cells": 6}, "reuss_lower_bound_on_youngs_modulus_gpa": 89.51, "neighbours": {"Ga": {"O": {"number": 4.426, "median_distance_angstrom": 1.879}}, "In": {"O": {"number": 5.572, "median_distance_angstrom": 2.158}}, "O": {"Ga": {"number": 0.687, "median_distance_angstrom": 1.879}, "In": {"number": 2.434, "median_distance_angstrom": 2.158}, "Zn": {"number": 0.497, "median_distance_angstrom": 2.007}}, "Zn": {"O": {"number": 4.436, "median_distance_angstrom": 2.007}}}, "notes_on_the_results": {"remarks": ["HSE06's highest filled and lowest empty levels at Γ, which may be a defect's, lie 2.21, 2.36, 2.35, 2.30 eV apart in the cells. It puts the six levels on each side of the gap 1.14 eV further apart, on average, than r²SCAN does.", "No Tauc gap is given, since the fitted line ends below the cells' lowest transitions.", "The cells' own indices are 2.143, 2.126, 2.118, 2.133, and those cells' mean density is 6.358 g/cm³."]}, "run_times": ["r²SCAN response to a field in our DFT code, 4 runs (97 to 99 atoms): 26 to 32 s each on one H100."]}